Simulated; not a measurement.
{"formula": "AgMoO2(PO4)", "space_group": "P2_1/c", "property": "point defect", "of": {"defect": "interstitial H"}, "method": {"name": "r²SCAN supercell at one k-point, searched from several starting structures in PBEsol, corrected for its size, and set against HSE06's band edges", "program": "VASP 6.6.1, with our DFT code for the band edges and the permittivity, and pydefect 0.10.1 for the correction"}, "notes": ["Charges from +1 to −1 were calculated, in a supercell of 144 atoms whose images lie 12.7 Å apart. There, at one mean-value k-point, away from Γ, VASP relaxed twelve defect structures with PBEsol, and then, with r²SCAN, the best at each charge that the defect held. A relaxation stops, often at its first step in the second functional, once it is predicted to gain under 4 meV more in the first or 8 meV in the second, and that gain is counted. One that runs out of steps may have up to 50 meV left. The size correction (after Kumagai and Oba) uses a static permittivity of 12.9 to 18.3 by axis.", "Only its likeliest places were calculated, so a lower one may have been missed. Only the nearest neighbours are listed, so longer bonds may be left out. In such a compound of Mo, HSE06's gap may be too wide as well as too narrow, and the levels' depths err with it. The edges' error also passes into the formation energies of charged states, and of those with a shallow or localised carrier.", "The remaining notes are on the crystal's structure and ground state.", "r²SCAN puts Cu's and Ag's filled d levels too high, so such a compound's gap is typically 0.8 to 1.5 eV too narrow, and can close."], "caution": "Some of these results are doubtful; see the notes after them.", "structure": {"cell": {"a": 6.346, "b": 11.924, "c": 13.408, "beta": 115.66}, "sites": [["Ag", "4e", 0.0829, 0.213, 0.1255], ["Ag", "4e", 0.3725, 0.7019, 0.8587], ["Mo", "4e", 0.1438, 0.1014, 0.8851], ["Mo", "4e", 0.3759, 0.6019, 0.1311], ["P", "4e", 0.1897, 0.1129, 0.4356], ["P", "4e", 0.3663, 0.5414, 0.6233], ["O", "4e", 0.0373, 0.1644, 0.7556], ["O", "4e", 0.0626, 0.5683, 0.1208], ["O", "4e", 0.1072, 0.9613, 0.8581], ["O", "4e", 0.1492, 0.6164, 0.5959], ["O", "4e", 0.1957, 0.2374, 0.4656], ["O", "4e", 0.2741, 0.6752, 0.0078], ["O", "4e", 0.2918, 0.0704, 0.0624], ["O", "4e", 0.2955, 0.096, 0.3526], ["O", "4e", 0.3342, 0.0509, 0.5429], ["O", "4e", 0.444, 0.7037, 0.2316], ["O", "4e", 0.4765, 0.1083, 0.9174], ["O", "4e", 0.4961, 0.5248, 0.7476]], "relaxed_in": "r²SCAN", "starting_structure": "a calculated one from the Materials Project"}, "values": {"host_band_gap_eV": 3.35, "stable_charges": [1, 0], "further_charges_may_be_stable": true, "transition_levels": [{"charges": "+1/0", "above_valence_band_eV": 2.0, "below_conduction_band_eV": 1.35, "kind": "electron localised at the defect"}], "formation_energy_with_fermi_level_at_valence_band_top_eV": {"+1": -1.56, "0": 0.44}, "formation_energy_with_fermi_level_in_mid_gap_eV": 0.12, "growth_for_these_energies": {"favours_the_defect": "most", "chemical_potentials_from_elements_at_0_K_eV": {"H": -0.86}, "in_equilibrium_with": ["elemental Ag", "solid (H₃PO₄)₂·H₂O from the Materials Project", "solid Mo₃O₆(P₂O₇) (structure by analogy)", "solid MoO₂(HPO₄)·H₂O from the Materials Project"]}, "unpaired_electrons": {"+1": 0, "0": 1}, "capture_of_a_carrier": {"charge_before": 0, "captures": "hole", "zero_phonon_line_eV": 2.0, "relaxation_energy_eV": 0.66, "mean_phonon_energy_meV": 100, "huang_rhys_factor": null, "classical_barrier_to_nonradiative_capture_eV": 0.69, "emission_peak_if_radiative_eV": 1.34, "emission_width_at_300_K_eV": 0.62}}, "ground_state": {"method": "r²SCAN", "program": "our DFT code", "energy_above_hull_meV_per_atom": 0, "magnetic_order": "none"}, "notes_on_the_results": {"notes": ["Aligned by the mean electrostatic potential, HSE06's valence-band top lies 0.84 eV below r²SCAN's, and its conduction-band bottom 0.37 eV above r²SCAN's, whose gap is 2.15 eV with the supercell's settings. Unless it is said below, a deep level stays put while those edges move, so its depth changes by that edge's shift.", "At the level (+1/0) the electron is localised on a single Mo (one with 6 O neighbours). Its energy is taken from the orbital that it fills, in the distorted cell with that orbital empty, since r²SCAN would spread it out, and moves with the conduction-band bottom from r²SCAN to HSE06. It isn't known whether the defect can turn negative, since no starting structure put a second electron into the first one's distortion.", "At a charge of +1, it has 1 O at 1.03 Å. At a charge of 0 the defect has the localised electron. 71% of its orbital is on one Mo, with 8% on one O nearby. The Mo's 6 bonds to O, of 1.71 to 2.16 Å, change by between −0.02 and +0.17 Å. Another bond of 1.03 Å, between one H and one O, lengthens by 0.62 Å. Farther out, one H at 2.79 Å moves most, by 0.51 Å.", "From H₂ gas at 1000 K and 1 bar, whatever else that would form, H⁺ costs −1.71 eV with the Fermi level at the valence-band top.", "At a charge of 0 the defect can capture a hole from the valence-band top, which frees 2.00 eV. The atoms then move, by 5.9 amu^½ Å in mass-weighted distance, and give 0.66 eV to phonons, so the emission peaks at 1.34 eV. Of that relaxation, 0.25 eV is the correction for the cell's size, mostly for the ions' polarisation beyond it. The motion and its forces are only those within the cell. By the forces that set off that motion, the phonons' mean energy is 100 meV, and so the Huang–Rhys factor is 6.5. That makes the band 0.60 eV wide at half its height in the cold, and 0.62 eV at 300 K. The two states' parabolas cross 0.69 eV up, which is the classical barrier to capture without light. Any error in HSE06's gap passes into these energies. Stiff modes rule the phonons' mean energy, and far softer ones the atoms' motion, so that Huang–Rhys factor can't be trusted. The hole is taken from its band's edge, though by this method it first traps itself in this crystal, by 0.62 eV, which would lower the zero-phonon line by as much. In our tests in GaN, this method's emission peaks were 0.15 to 0.9 eV too low.", "By this method an electron also traps itself in the perfect crystal, by 0.52 eV, so no more than the rest of its depth binds it to the defect.", "With the Fermi level at the valence-band top, the formation energy is 5.00 eV at a charge of −1. By these runs that charge is never stable, and in a larger cell the defect may not keep it.", "H₂ and O₂ are taken as no richer than at 1000 K and 1 bar, and all else is at 0 K. Steam and hydrogen's other gaseous compounds are counted only as solids at 0 K, so in a crystal that hydrogen reduces easily the true formation energy is higher. With the Fermi level less than 1.56 eV above the valence-band top its energy is below zero, so it would form until it had pushed the Fermi level back."], "on_the_method": {"known_error": "This sort of defect wasn't checked systematically, but donors' levels deeper than 0.1 eV were 0.4 eV from measured ones on average, and anion vacancies' 0.6 eV; formation energies were 0.5 eV off for Schottky and Frenkel pairs, nearly all in halides, and a like calculation of neutral oxygen vacancies was 0.8 eV off."}}, "run_times": {"this_property": ["Our DFT code, r²SCAN single point (72 atoms, 12 k-points): 20 s on 16 vCPUs (Intel Xeon).", "Our DFT code, HSE06 single point with band energies (72 atoms, 6 k-points, bands at 1 k-point): 4.4 min on 32 vCPUs (Intel Xeon).", "Our DFT code, r²SCAN single point with band energies (72 atoms, 24 k-points, bands at 4 k-points): 16 s on 16 vCPUs (AMD EPYC).", "Our DFT code, r²SCAN DFPT Γ-point phonons, permittivity and Born charges with their ground state (72 atoms, 20 k-points, further k-points of its own for the field's response): 19 min on 16 vCPUs (Intel Xeon).", "pydefect, finite-size charge corrections, 17 runs: 2 to 3 s each on 4 vCPUs, summing to 40 s.", "Its runs, timed or not, include those on the perfect crystal, and any on an element, but not those behind its hull of competing phases."]}}